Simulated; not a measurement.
{"material": "amorphous AlLuO₃ on InAs", "family": "amorphous insulators on silicon, germanium and other cubic channels", "design": {"channel": "InAs", "host": "Al", "guest": "Lu", "share": 0.5, "nitrogen": 0}, "what": "one cell of amorphous AlLuO₃", "formula": "Al22Lu22O66", "method": "Quenched from the melt with the learned potential PET-MAD, which also gave the vibrations, and relaxed with its cell in r²SCAN (our DFT code). The gap with vibrations is from one snapshot, so its difference from the gap at rest is noisy. A gap is at Γ. It passes over one filled level for every 20 anions, and up to as many empty ones that are spread over fewer than ten atoms. The optical permittivity is from r²SCAN in VASP.", "check_against_measurements": {"summary": "This method failed its check, against internal photoemission from one group on 12 channels and photoemission from seven groups on silicon. Between channels, a change in the insulator's conduction edge over the channel's valence edge was 0.68 eV off (root mean square), where 0.5 was allowed and predicting no change gives 0.70. A change of insulator was 0.69 eV off for electrons, against 0.64, and 0.87 for holes, against 0.92. Without silica, both were about twice as far off as predicting no change. Against internal photoemission, the conduction edges of insulators other than silica lay 0.5 eV too low on silicon, on average, and 0.5 eV too high on germanium. Barriers for holes were 0.7 eV too high on average, and Al₂O₃'s and HfO₂'s on silicon 0.9 to 2.3 eV too high. Nine of the alloy channels weren't compared, SiGe among them. The channel's gap, which the barrier for electrons subtracts, is unchecked, as are the density, the permittivity and the bonds.", "properties": {}}, "caveats": ["By our own rule, a cell is partly crystallised if its cations' strongest Bragg peak is over half a perfect crystal's. Glassy ones have 0.15 to 0.4 of it, and some lie between.", "The hybrid's gaps of these glasses can miss those of real films by about 2 eV either way. Silica's is 9.9 eV against a measured 8.9 (Afanas'ev and Stesmans, 2000)."], "quench_ps": 14.1, "partly_crystallised": false, "density_g_cm3": 6.334, "optical_permittivity_zz": 3.109, "gap_ev": {"r2scan": 3.966, "hse06": 5.077, "dielectric_dependent_pbe0": 6.5, "dielectric_dependent_pbe0_with_vibrations": 6.268}, "cations": {"Al": {"anions_around": 4.318, "median_bond_angstrom": 1.789}, "Lu": {"anions_around": 6.409, "median_bond_angstrom": 2.256}}, "largest_force_left_ev_angstrom": 0.022, "structure_from_learned_potential": {"lattice_angstrom": [[11.299, 0.0, 0.0], [0.0, 11.299, 0.0], [0.0, 0.0, 11.299]], "sites_fractional": [["O", 0.1518, 0.5846, 0.6021], ["Al", 0.029, 0.0008, 0.2451], ["O", 0.5846, 0.9325, 0.0433], ["O", 0.3415, 0.9338, 0.611], ["Al", 0.1931, 0.1829, 0.1724], ["O", 0.5944, 0.6502, 0.7336], ["Al", 0.8448, 0.6868, 0.0219], ["O", 0.0362, 0.4493, 0.7375], ["O", 0.3765, 0.2673, 0.4968], ["Lu", 0.6156, 0.5487, 0.9152], ["O", 0.6256, 0.9139, 0.7946], ["Lu", 0.6834, 0.5895, 0.5427], ["O", 0.56, 0.4185, 0.0566], ["Lu", 0.107, 0.4605, 0.0646], ["O", 0.8479, 0.6406, 0.4268], ["O", 0.4554, 0.231, 0.9971], ["O", 0.4751, 0.8289, 0.4403], ["Lu", 0.3325, 0.583, 0.9667], ["Al", 0.6991, 0.9523, 0.9299], ["O", 0.0617, 0.6744, 0.3729], ["O", 0.3508, 0.0159, 0.332], ["Al", 0.2808, 0.9475, 0.2023], ["Al", 0.1845, 0.5109, 0.7436], ["O", 0.2227, 0.6447, 0.8187], ["Lu", 0.6559, 0.2567, 0.9671], ["O", 0.7553, 0.4126, 0.2742], ["O", 0.4975, 0.6761, 0.9963], ["O", 0.4926, 0.2323, 0.7216], ["Al", 0.4985, 0.3036, 0.5837], ["Lu", 0.7593, 0.7803, 0.7582], ["O", 0.2578, 0.4555, 0.4045], ["O", 0.2194, 0.1749, 0.7935], ["Lu", 0.513, 0.8307, 0.6344], ["O", 0.9403, 0.7655, 0.6505], ["O", 0.7788, 0.8282, 0.9878], ["Lu", 0.841, 0.8425, 0.4775], ["O", 0.1117, 0.8568, 0.8388], ["Lu", 0.7339, 0.3194, 0.6633], ["O", 0.106, 0.1258, 0.2908], ["Al", 0.5127, 0.7986, 0.0869], ["O", 0.8363, 0.0139, 0.5687], ["Al", 0.2439, 0.3487, 0.5209], ["Lu", 0.7676, 0.8995, 0.1729], ["O", 0.6189, 0.1666, 0.2815], ["O", 0.5909, 0.7476, 0.2094], ["O", 0.9195, 0.0176, 0.1422], ["O", 0.1831, 0.6572, 0.0461], ["Lu", 0.4236, 0.0404, 0.0084], ["Al", 0.8488, 0.0898, 0.7257], ["O", 0.4042, 0.6577, 0.6055], ["O", 0.3121, 0.4597, 0.1256], ["O", 0.3804, 0.8701, 0.1175], ["O", 0.8202, 0.4959, 0.64], ["Al", 0.4738, 0.5551, 0.6957], ["Lu", 0.6203, 0.5242, 0.2173], ["O", 0.8773, 0.7371, 0.1821], ["O", 0.2515, 0.0578, 0.0948], ["O", 0.3781, 0.636, 0.3044], ["O", 0.6282, 0.2528, 0.5157], ["O", 0.333, 0.243, 0.2027], ["O", 0.0672, 0.0141, 0.6567], ["O", 0.9805, 0.6454, 0.9432], ["Lu", 0.0642, 0.2564, 0.7247], ["Al", 0.1193, 0.7158, 0.9152], ["O", 0.4775, 0.3948, 0.2698], ["O", 0.139, 0.8874, 0.2209], ["Al", 0.8485, 0.431, 0.1344], ["Lu", 0.4448, 0.1937, 0.3399], ["Al", 0.9335, 0.6326, 0.2885], ["O", 0.5934, 0.6002, 0.3871], ["O", 0.7404, 0.0898, 0.9852], ["O", 0.7768, 0.6366, 0.8735], ["O", 0.9945, 0.9298, 0.3852], ["O", 0.7598, 0.5553, 0.0789], ["O", 0.2798, 0.4021, 0.668], ["Al", 0.4293, 0.3437, 0.1172], ["Lu", 0.8885, 0.49, 0.8451], ["Al", 0.7489, 0.2546, 0.2712], ["Lu", 0.6914, 0.0779, 0.4575], ["O", 0.5597, 0.0175, 0.5856], ["O", 0.1166, 0.2626, 0.5361], ["O", 0.5535, 0.4483, 0.6114], ["Lu", 0.9739, 0.5905, 0.5714], ["O", 0.9705, 0.5051, 0.2061], ["O", 0.4457, 0.4873, 0.833], ["O", 0.6947, 0.7761, 0.5775], ["O", 0.2323, 0.8239, 0.4357], ["O", 0.7186, 0.3885, 0.8476], ["Al", 0.3474, 0.4852, 0.2808], ["Al", 0.5088, 0.7194, 0.3397], ["Al", 0.105, 0.8197, 0.3566], ["Lu", 0.9327, 0.1774, 0.0248], ["O", 0.8927, 0.2218, 0.6303], ["O", 0.7332, 0.9228, 0.3523], ["O", 0.2153, 0.4304, 0.8985], ["O", 0.9347, 0.3982, 0.9998], ["O", 0.941, 0.168, 0.8408], ["O", 0.6998, 0.1453, 0.757], ["Al", 0.5537, 0.0783, 0.7298], ["Al", 0.0008, 0.8927, 0.7323], ["O", 0.7899, 0.2748, 0.1149], ["O", 0.4261, 0.0289, 0.8273], ["Al", 0.3504, 0.9208, 0.4576], ["Lu", 0.3484, 0.3031, 0.8298], ["Lu", 0.2716, 0.6417, 0.4777], ["Lu", 0.2392, 0.9957, 0.7508], ["O", 0.8437, 0.1807, 0.3695], ["Lu", 0.9873, 0.1275, 0.4809], ["O", 0.0989, 0.2658, 0.087], ["O", 0.8649, 0.9432, 0.7929]]}, "structure_after_r2scan": {"lattice_angstrom": [[11.57, -0.093, 0.246], [-0.093, 11.059, 0.082], [0.246, 0.082, 11.273]], "sites_fractional": [["O", 0.1511, 0.5953, 0.6021], ["Al", 0.0363, 0.9953, 0.2483], ["O", 0.5715, 0.9466, 0.0228], ["O", 0.3371, 0.9383, 0.6033], ["Al", 0.1933, 0.1821, 0.1735], ["O", 0.5983, 0.6459, 0.7366], ["Al", 0.8405, 0.6903, 0.0214], ["O", 0.0381, 0.449, 0.738], ["O", 0.3878, 0.2633, 0.4985], ["Lu", 0.6168, 0.5462, 0.9154], ["O", 0.6254, 0.915, 0.7905], ["Lu", 0.6857, 0.5881, 0.5344], ["O", 0.5675, 0.4091, 0.0583], ["Lu", 0.1025, 0.4608, 0.0619], ["O", 0.8427, 0.6427, 0.4242], ["O", 0.4529, 0.2292, 0.9903], ["O", 0.4701, 0.8274, 0.4412], ["Lu", 0.3299, 0.5924, 0.9646], ["Al", 0.7028, 0.9552, 0.9229], ["O", 0.0506, 0.6675, 0.3739], ["O", 0.3482, 0.0104, 0.3246], ["Al", 0.2795, 0.9396, 0.1994], ["Al", 0.183, 0.516, 0.7425], ["O", 0.2204, 0.6522, 0.8183], ["Lu", 0.661, 0.2467, 0.9734], ["O", 0.7511, 0.4176, 0.2788], ["O", 0.4992, 0.674, 0.9982], ["O", 0.4938, 0.2299, 0.7234], ["Al", 0.5084, 0.2988, 0.5824], ["Lu", 0.7523, 0.7767, 0.7489], ["O", 0.2652, 0.4536, 0.407], ["O", 0.2175, 0.1741, 0.7948], ["Lu", 0.5094, 0.8353, 0.6351], ["O", 0.9345, 0.7678, 0.6476], ["O", 0.7634, 0.826, 0.9937], ["Lu", 0.8396, 0.8435, 0.4731], ["O", 0.1008, 0.8594, 0.8372], ["Lu", 0.7394, 0.3221, 0.6683], ["O", 0.1078, 0.1241, 0.2968], ["Al", 0.5156, 0.805, 0.0799], ["O", 0.833, 0.0148, 0.5732], ["Al", 0.2541, 0.3426, 0.5233], ["Lu", 0.7736, 0.9159, 0.1659], ["O", 0.6203, 0.1677, 0.2919], ["O", 0.5922, 0.7627, 0.2031], ["O", 0.9351, 0.0174, 0.1453], ["O", 0.1753, 0.6562, 0.0455], ["Lu", 0.411, 0.0367, 0.9967], ["Al", 0.847, 0.091, 0.7288], ["O", 0.4057, 0.6605, 0.6217], ["O", 0.3191, 0.4632, 0.121], ["O", 0.3782, 0.8648, 0.1108], ["O", 0.822, 0.4997, 0.6393], ["Al", 0.479, 0.5536, 0.7008], ["Lu", 0.6189, 0.5224, 0.2164], ["O", 0.8758, 0.7413, 0.1777], ["O", 0.2453, 0.0535, 0.0952], ["O", 0.3854, 0.6381, 0.302], ["O", 0.6439, 0.2581, 0.5229], ["O", 0.3319, 0.2405, 0.1999], ["O", 0.0605, 0.02, 0.6577], ["O", 0.976, 0.6471, 0.9434], ["Lu", 0.0657, 0.2522, 0.7251], ["Al", 0.1137, 0.7174, 0.9164], ["O", 0.4738, 0.3921, 0.2663], ["O", 0.1407, 0.8783, 0.2254], ["Al", 0.8467, 0.4322, 0.1346], ["Lu", 0.4433, 0.1913, 0.3338], ["Al", 0.928, 0.6354, 0.2843], ["O", 0.5926, 0.605, 0.3842], ["O", 0.7546, 0.0784, 0.0053], ["O", 0.7778, 0.6384, 0.8717], ["O", 0.0003, 0.9264, 0.3927], ["O", 0.7597, 0.5539, 0.0778], ["O", 0.2808, 0.4074, 0.6658], ["Al", 0.4297, 0.343, 0.1113], ["Lu", 0.8898, 0.491, 0.8456], ["Al", 0.7497, 0.2573, 0.2787], ["Lu", 0.6942, 0.0782, 0.4608], ["O", 0.5603, 0.0223, 0.5876], ["O", 0.1258, 0.2571, 0.5371], ["O", 0.5517, 0.4497, 0.6087], ["Lu", 0.9778, 0.5932, 0.5636], ["O", 0.9646, 0.505, 0.2041], ["O", 0.4456, 0.4848, 0.8393], ["O", 0.6877, 0.778, 0.5711], ["O", 0.2319, 0.8131, 0.4369], ["O", 0.7233, 0.3848, 0.854], ["Al", 0.3492, 0.4867, 0.2766], ["Al", 0.5123, 0.7252, 0.3344], ["Al", 0.1065, 0.8114, 0.3645], ["Lu", 0.9352, 0.179, 0.0281], ["O", 0.8946, 0.2256, 0.6337], ["O", 0.7414, 0.9282, 0.3494], ["O", 0.2134, 0.4337, 0.8961], ["O", 0.9369, 0.3956, 0.0], ["O", 0.9374, 0.1664, 0.8431], ["O", 0.6972, 0.1423, 0.7755], ["Al", 0.5535, 0.0748, 0.7346], ["Al", 0.9926, 0.8933, 0.7338], ["O", 0.7906, 0.2742, 0.121], ["O", 0.4173, 0.0143, 0.8161], ["Al", 0.3458, 0.9164, 0.4529], ["Lu", 0.3464, 0.3049, 0.829], ["Lu", 0.2895, 0.6374, 0.488], ["Lu", 0.232, 0.9933, 0.7446], ["O", 0.8461, 0.185, 0.371], ["Lu", 0.9886, 0.1302, 0.4796], ["O", 0.1009, 0.2653, 0.091], ["O", 0.8565, 0.9415, 0.7984]]}, "run_times": ["r²SCAN and HSE06 on the channel's crystal in our DFT code (8 atoms): 52 s on 16 vCPUs (AMD EPYC).", "melt, quench and vibrations of the glass with PET-MAD, 6 runs (110 atoms): 2,992 to 3,443 s each on 4 vCPUs (AMD EPYC).", "r²SCAN relaxation of the glass in our DFT code, 6 runs (110 atoms): 153 to 963 s each on 16 vCPUs (AMD EPYC, Intel Xeon).", "levels of the glass in our DFT code, once with HSE06 and twice with dielectric-dependent PBE0, 6 runs (110 atoms): 305 to 1,086 s each on 16 vCPUs (AMD EPYC, Intel Xeon).", "melt and quench of the insulator on the channel with PET-MAD, 10 runs (265 atoms): 552 to 3,161 s each on 16 vCPUs (AMD EPYC, Intel Xeon).", "r²SCAN relaxation of the stack in our DFT code, 10 runs (265 atoms): 304 to 1,078 s each on 16 vCPUs (AMD EPYC, Intel Xeon)."]}